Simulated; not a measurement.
{"formula": "K3Eu(BO3)2", "space_group": "Pnnm", "property": "band gap", "method": {"name": "HSE06, without phonons or spin–orbit coupling", "program": "dft", "known_error": "We have no test on trivalent europium, whose empty 4f level may set the gap, and in our tests on three chalcogenides of divalent europium, whose gaps start from 4f levels, HSE06 was 1 to 1.5 eV narrower than the measured gap."}, "notes": ["HSE06 with spin–orbit coupling isn't set up here for magnets.", "Spin–orbit coupling, which is left out, splits a partly filled f shell, and may change this gap markedly.", "The remaining notes are on the crystal's structure and ground state.", "r²SCAN puts Eu's filled 4f levels too high, which narrows the gap of a compound of divalent Eu or closes it, and its volume can be 5% too small. It also binds trivalent Eu too weakly, by about 0.6 eV for each Eu atom beyond its usual error, in our test against measurement.", "r²SCAN can choose the wrong magnetic order, or give one to a crystal that really has none."], "caution": "The crystal's structure or ground state is in some doubt; see the notes after the results.", "structure": {"cell": {"a": 6.854, "b": 9.497, "c": 5.596}, "sites": [["K", "2a", 0, 0, 0], ["K", "4g", 0.2298, 0.3317, 0], ["Eu", "2d", 0, 0.5, 0.5], ["B", "4g", 0.2375, 0.6656, 0], ["O", "4g", 0.2996, 0.804, 0], ["O", "8h", 0.2052, 0.5967, 0.2142]], "relaxed_in": "r²SCAN", "starting_structure": "a guess, made by putting other elements into another crystal's structure, and relaxing or resizing it with learned potentials"}, "values": {"band_gap_eV": 2.84, "gap_type": "direct", "valence_top_at": "Γ", "conduction_bottom_at": "Γ", "least_direct_gap_eV": 2.84, "band_gap_with_spin_orbit_eV": null}, "ground_state": {"method": "r²SCAN", "program": "dft", "energy_above_hull_meV_per_atom": 0, "band_gap_eV": 0.35, "magnetic_order": "ferromagnetic"}, "notes_on_the_results": {"notes": ["Both edges belong to the majority spin.", "The remaining notes are on the crystal's structure and ground state.", "Its Eu has a moment of about 6 μB, which marks it as trivalent, or nearly so. The real trivalent ion has no moment in its ground state, since its orbital moment, which is left out here, cancels its spin. r²SCAN also puts its one empty majority-spin 4f level at or just above the Fermi level, which closes any real gap or makes it far too narrow."]}, "run_times": {"this_property": ["HSE06 single point with band energies (24 atoms, 24 k-points, bands at 6 k-points, spin-polarised): 1.9 min on 16 vCPUs (Intel Xeon)."]}}